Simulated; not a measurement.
{"material": "amorphous SiO₂/largely crystalline HfO₂ with an oxide layer of 75% Zr and 25% La", "family": "dipole layers between amorphous silica and largely crystalline hafnia", "design": {"dopant": "La", "codopant": "Zr", "share": 75}, "added_cations_1e14_per_cm2": {"La": 1.81, "Zr": 5.44}, "method": "Learned potentials made this structure. NEP89 quenched the two films, and PET-MAD relaxed them, and then, with every mass set to 25 u, melted the middle of the stack at 5000 K, held it at 3200 K for 4.5 ps, cooled it to 1400 K in 9 ps and then to 100 K, and relaxed it. r²SCAN at 500 eV (PAW, Γ point, dipole correction) then relaxed it for up to 12 steps, towards 0.12 eV/Å. Atoms tagged 0 stayed where the potentials put them, and those tagged 2 moved as one body. The undoped stacks' and crystalline oxides' values were calculated beforehand in the DFT code, with the same PAW files. A threshold shift is the vacuum step of a blank, which is the same stack with a layer of HfO₂, less this stack's.", "check_against_measurements": "This method missed its check: for six elements, differences between mean shifts were 0.32 V off, where 0.25 was allowed and predicting no change gives 0.44. That supports a large change's direction, and not its size. The other quantities are unchecked. No measured shift was compared for Zr.", "limits": "There is no silicon channel, gate metal or fixed charge, and the layer was put at the interface by hand. The potentials have no explicit long-range electrostatics. PET-MAD's energies favour large dipoles more than r²SCAN's do, so it probably exaggerates differences between layers. The slab's free faces can set its gap. The melt's height is fixed by an assumed volume for each oxide, which the added thickness mostly repeats.", "note": "This is one small glass. Its step scatters from glass to glass by 0.6 to 1.2 V, depending on the layer, so only the mean of many is a prediction. A state's shares are as the DFT code divides it among the atoms, and another division would give other shares.", "zero_of_the_shifts": "The blank only adds HfO₂ to HfO₂, which should shift nothing, yet its vacuum step lies 0.26 ± 0.05 V from that of the stack with no layer, for an unknown cause. So the zero of these shifts is unsure by about that much, and those from the blank were mostly more negative than the measured ones. This layer's mean shift is negative from the blank and positive from the stack with no layer, so the calculation doesn't show which way it moves a threshold.", "threshold_shift_of_all_cells_V": {"mean": -0.254, "standard_error": 0.067, "cells": 128, "mean_from_the_stack_with_no_layer": 0.01}, "r2SCAN": {"vacuum_step_hafnia_less_silica_eV": -0.753, "slab_gap_eV": 3.902, "highest_filled_state_shares": {"O": 0.96, "Si": 0.0, "Hf": 0.04, "Zr": 0.0, "La": 0.0}, "lowest_empty_state_shares": {"O": 0.4, "Si": 0.0, "Hf": 0.41, "Zr": 0.18, "La": 0.01}, "threshold_shift_V": -0.163, "largest_force_left_eV_per_angstrom": 0.079, "dopants": {"La": {"effective_coordination_number": 4.91, "oxygen_bond_angstrom": 2.392, "share_of_its_oxygens_on_Si": 0.55, "share_of_its_oxygens_on_Hf": 0.27}, "Zr": {"effective_coordination_number": 4.74, "oxygen_bond_angstrom": 2.048, "share_of_its_oxygens_on_Si": 0.33, "share_of_its_oxygens_on_Hf": 0.5}}, "Si_O_Si_bridges": 40, "oxygens_on_one_Si": 16, "O_O_bonds": 0}, "structure_from_the_learned_potentials": {"cell_angstrom": [10.5, 10.5, 30.0], "elements": "O O O O O O O O O O Si O O Si O Si O Si Si Si O O Si O Si Si O O O O O O O O O Si Si Si Si O O O O Si Si Si Si O O O O O O Si O Si Si Si O Si Si O O O Si O O O O O O O O O Hf O O Hf O O O O Hf Hf O Hf Hf O O O O O O O Hf Hf Hf O O O Hf O O O O Hf O O O O O Hf Hf O O O O Hf O O O Hf Hf O O Hf Hf O O O Hf O Hf O O Hf Hf O Hf O Hf O O O O O O Zr O La O O O O O Zr Zr Zr O O O O O O La Zr Zr", "tags": "11111101011001100110110011000111111010000000110010101101010001010100000021221212222211112112111112211221111222121222221121212211222221111121221111111111111111111111111", "positions_angstrom": [[3.331, 2.747, 10.86], [1.5, 7.366, 12.237], [9.683, 10.057, 11.112], [1.539, 0.485, 10.116], [10.233, 5.428, 11.309], [6.744, 7.567, 13.682], [4.453, 9.65, 7.064], [0.917, 3.196, 16.536], [8.537, 1.467, 6.615], [7.983, 6.632, 11.36], [3.578, 4.274, 11.45], [7.376, 3.233, 5.302], [0.946, 4.693, 7.304], [10.379, 9.694, 14.574], [5.423, 0.015, 10.728], [6.876, 3.673, 9.226], [5.668, 2.308, 6.827], [5.714, 9.322, 11.756], [1.879, 2.07, 10.482], [7.638, 4.477, 6.343], [7.779, 4.439, 10.315], [6.931, 2.109, 9.789], [7.037, 1.801, 6.088], [3.736, 7.984, 9.123], [2.344, 2.67, 15.974], [0.049, 10.327, 9.789], [4.227, 7.091, 6.716], [0.634, 2.072, 6.896], [2.06, 8.692, 7.197], [8.926, 1.183, 13.005], [4.398, 3.921, 12.798], [4.246, 5.561, 10.624], [7.248, 9.71, 12.157], [0.831, 2.374, 11.664], [6.674, 5.022, 13.362], [10.15, 5.696, 7.328], [7.538, 6.364, 12.955], [1.544, 3.213, 7.633], [5.978, 0.838, 9.474], [6.539, 0.26, 5.71], [0.088, 8.867, 9.03], [5.784, 6.479, 8.693], [7.687, 3.846, 7.841], [4.573, 2.698, 7.953], [9.854, 5.123, 14.494], [4.764, 6.939, 9.897], [0.469, 8.68, 7.448], [9.09, 5.178, 6.203], [5.431, 7.879, 11.054], [5.279, 3.87, 8.868], [4.834, 9.459, 13.112], [10.352, 9.984, 6.672], [5.932, 1.576, 17.547], [8.76, 10.167, 12.414], [9.738, 0.863, 8.802], [1.0, 5.853, 12.269], [5.798, 6.813, 7.086], [8.915, 5.634, 10.391], [4.536, 1.378, 8.909], [9.944, 0.983, 7.202], [3.575, 8.362, 7.534], [8.954, 6.185, 13.695], [6.461, 5.6, 6.256], [0.784, 8.54, 15.262], [6.073, 9.755, 6.927], [3.654, 3.683, 16.069], [9.519, 5.755, 8.821], [6.605, 8.215, 6.775], [3.15, 3.108, 7.293], [6.627, 10.364, 8.343], [1.504, 2.949, 9.221], [10.481, 7.232, 6.931], [4.651, 1.353, 22.88], [7.328, 9.123, 16.502], [1.149, 8.074, 24.27], [1.146, 9.328, 22.687], [9.079, 4.42, 18.511], [6.398, 5.49, 23.169], [6.167, 4.035, 15.874], [1.151, 6.603, 22.882], [6.397, 4.115, 24.64], [8.145, 9.33, 22.687], [9.898, 5.491, 23.17], [4.651, 2.822, 24.271], [3.757, 2.845, 19.158], [2.701, 1.182, 18.923], [0.398, 2.048, 13.464], [4.537, 8.687, 15.909], [8.148, 6.606, 22.88], [6.817, 6.61, 16.956], [9.188, 9.16, 13.627], [1.152, 4.077, 22.69], [0.344, 7.648, 20.307], [9.535, 7.916, 17.845], [1.247, 9.278, 20.65], [1.326, 4.13, 20.493], [4.719, 9.591, 20.506], [2.9, 1.675, 24.697], [2.898, 4.116, 24.648], [1.027, 2.409, 19.461], [7.862, 4.495, 20.349], [9.894, 1.676, 24.697], [2.9, 6.926, 24.698], [6.192, 5.437, 21.03], [2.924, 0.19, 20.935], [7.673, 4.858, 16.972], [0.883, 0.076, 13.667], [6.398, 9.366, 24.645], [8.149, 1.358, 22.871], [4.649, 6.605, 22.878], [10.023, 10.475, 21.03], [9.896, 0.24, 23.171], [4.456, 6.292, 20.273], [6.397, 6.924, 24.697], [9.898, 6.926, 24.696], [4.655, 9.329, 22.685], [4.646, 4.078, 22.689], [2.898, 0.24, 23.17], [9.953, 5.039, 20.901], [1.191, 10.197, 18.829], [1.148, 1.353, 22.887], [10.139, 6.336, 19.092], [4.65, 8.074, 24.269], [3.284, 8.041, 20.478], [2.899, 9.367, 24.639], [8.149, 2.824, 24.266], [7.416, 7.971, 18.284], [2.021, 8.017, 17.503], [8.149, 4.082, 22.684], [6.403, 1.673, 24.694], [8.148, 8.075, 24.271], [9.897, 4.118, 24.641], [6.401, 0.238, 23.169], [2.917, 5.244, 21.035], [4.033, 10.054, 18.652], [5.03, 3.269, 17.703], [8.258, 0.61, 20.284], [8.087, 2.543, 20.243], [1.149, 2.826, 24.274], [6.355, 0.167, 21.052], [2.9, 5.488, 23.174], [9.894, 9.367, 24.642], [6.519, 4.241, 18.606], [7.461, 9.945, 18.833], [2.088, 2.396, 14.414], [2.124, 4.822, 11.78], [2.682, 1.384, 16.927], [6.199, 9.103, 14.83], [8.13, 6.496, 19.493], [2.758, 8.33, 13.828], [1.172, 5.131, 18.851], [8.393, 2.623, 16.476], [3.825, 6.453, 14.44], [9.454, 5.271, 16.04], [9.252, 0.981, 18.356], [3.928, 8.099, 17.741], [0.417, 9.177, 17.258], [10.026, 2.769, 17.848], [5.628, 8.026, 19.439], [4.149, 6.148, 18.362], [9.865, 10.49, 15.914], [0.822, 5.423, 13.874], [9.566, 3.553, 14.022], [6.781, 0.595, 14.974], [7.384, 2.627, 14.088], [4.781, 4.86, 14.478], [7.606, 0.642, 17.01]]}, "structure_after_r2SCAN": {"cell_angstrom": [10.5, 10.5, 30.0], "elements": "O O O O O O O O O O Si O O Si O Si O Si Si Si O O Si O Si Si O O O O O O O O O Si Si Si Si O O O O Si Si Si Si O O O O O O Si O Si Si Si O Si Si O O O Si O O O O O O O O O Hf O O Hf O O O O Hf Hf O Hf Hf O O O O O O O Hf Hf Hf O O O Hf O O O O Hf O O O O O Hf Hf O O O O Hf O O O Hf Hf O O Hf Hf O O O Hf O Hf O O Hf Hf O Hf O Hf O O O O O O Zr O La O O O O O Zr Zr Zr O O O O O O La Zr Zr", "tags": "11111101011001100110110011000111111010000000110010101101010001010100000021221212222211112112111112211221111222121222221121212211222221111121221111111111111111111111111", "positions_angstrom": [[3.384, 2.753, 10.832], [1.608, 7.386, 12.135], [9.785, 10.06, 11.124], [1.593, 0.483, 10.055], [10.269, 5.444, 11.29], [6.832, 7.591, 13.634], [4.453, 9.65, 7.064], [1.112, 3.145, 16.443], [8.537, 1.467, 6.615], [8.028, 6.644, 11.34], [3.613, 4.283, 11.434], [7.376, 3.233, 5.302], [0.946, 4.693, 7.304], [10.464, 9.673, 14.556], [5.445, 0.031, 10.743], [6.876, 3.673, 9.226], [5.668, 2.308, 6.827], [5.795, 9.33, 11.747], [1.939, 2.062, 10.458], [7.638, 4.477, 6.343], [7.794, 4.439, 10.306], [6.939, 2.108, 9.768], [7.037, 1.801, 6.088], [3.736, 7.984, 9.123], [2.546, 2.619, 15.898], [0.089, 10.336, 9.774], [4.227, 7.091, 6.716], [0.634, 2.072, 6.896], [2.06, 8.692, 7.197], [9.04, 1.196, 12.995], [4.438, 3.952, 12.782], [4.274, 5.586, 10.627], [7.343, 9.732, 12.078], [0.915, 2.332, 11.664], [6.756, 5.025, 13.326], [10.15, 5.696, 7.328], [7.613, 6.37, 12.935], [1.544, 3.213, 7.633], [5.978, 0.838, 9.474], [6.539, 0.26, 5.71], [0.088, 8.867, 9.03], [5.784, 6.479, 8.693], [7.687, 3.846, 7.841], [4.573, 2.698, 7.953], [9.984, 5.157, 14.46], [4.78, 6.958, 9.898], [0.469, 8.68, 7.448], [9.09, 5.178, 6.203], [5.487, 7.9, 11.029], [5.279, 3.87, 8.868], [4.938, 9.461, 13.116], [10.352, 9.984, 6.672], [6.178, 1.541, 17.505], [8.842, 10.185, 12.405], [9.738, 0.863, 8.802], [1.068, 5.886, 12.2], [5.798, 6.813, 7.086], [8.939, 5.629, 10.385], [4.536, 1.378, 8.909], [9.944, 0.983, 7.202], [3.575, 8.362, 7.534], [9.021, 6.185, 13.687], [6.461, 5.6, 6.256], [0.88, 8.518, 15.223], [6.073, 9.755, 6.927], [3.853, 3.627, 16.02], [9.519, 5.755, 8.821], [6.605, 8.215, 6.775], [3.15, 3.108, 7.293], [6.627, 10.364, 8.343], [1.504, 2.949, 9.221], [10.481, 7.232, 6.931], [4.896, 1.326, 22.827], [7.484, 9.095, 16.472], [1.394, 8.047, 24.217], [1.392, 9.301, 22.634], [9.294, 4.39, 18.472], [6.643, 5.462, 23.117], [6.362, 4.052, 15.855], [1.396, 6.575, 22.829], [6.642, 4.088, 24.587], [8.39, 9.303, 22.634], [10.144, 5.464, 23.117], [4.896, 2.795, 24.219], [4.001, 2.778, 19.105], [2.914, 1.144, 18.858], [0.534, 2.044, 13.475], [4.668, 8.689, 15.881], [8.394, 6.578, 22.827], [6.975, 6.607, 16.936], [9.252, 9.17, 13.618], [1.397, 4.049, 22.637], [0.597, 7.62, 20.223], [9.734, 7.886, 17.794], [1.487, 9.249, 20.606], [1.564, 4.103, 20.436], [4.956, 9.581, 20.459], [3.146, 1.648, 24.644], [3.144, 4.088, 24.595], [1.264, 2.388, 19.396], [8.099, 4.467, 20.316], [10.139, 1.649, 24.644], [3.146, 6.899, 24.645], [6.44, 5.431, 20.986], [3.158, 0.176, 20.88], [7.847, 4.872, 16.979], [0.969, 0.068, 13.669], [6.643, 9.339, 24.592], [8.394, 1.331, 22.818], [4.894, 6.577, 22.825], [10.268, 10.448, 20.984], [10.142, 0.213, 23.118], [4.692, 6.281, 20.245], [6.643, 6.896, 24.644], [10.144, 6.899, 24.643], [4.9, 9.302, 22.632], [4.891, 4.05, 22.636], [3.144, 0.213, 23.117], [10.198, 5.026, 20.847], [1.416, 10.164, 18.788], [1.393, 1.326, 22.834], [10.369, 6.303, 19.024], [4.896, 8.047, 24.217], [3.517, 8.026, 20.437], [3.144, 9.34, 24.586], [8.394, 2.797, 24.213], [7.625, 7.953, 18.253], [2.196, 8.001, 17.432], [8.394, 4.055, 22.631], [6.648, 1.646, 24.642], [8.393, 8.047, 24.218], [10.142, 4.09, 24.588], [6.646, 0.21, 23.116], [3.153, 5.218, 20.975], [4.25, 10.02, 18.599], [5.257, 3.216, 17.652], [8.504, 0.594, 20.254], [8.338, 2.521, 20.193], [1.394, 2.798, 24.221], [6.595, 0.151, 20.995], [3.145, 5.46, 23.122], [10.139, 9.34, 24.589], [6.719, 4.196, 18.584], [7.731, 9.911, 18.8], [2.29, 2.355, 14.332], [2.141, 4.801, 11.712], [2.882, 1.333, 16.853], [6.319, 9.113, 14.829], [8.35, 6.452, 19.416], [2.848, 8.312, 13.784], [1.382, 5.073, 18.782], [8.613, 2.593, 16.428], [3.946, 6.448, 14.41], [9.621, 5.277, 16.015], [9.5, 0.96, 18.321], [4.102, 8.072, 17.709], [0.596, 9.174, 17.236], [10.245, 2.751, 17.803], [5.859, 8.013, 19.421], [4.354, 6.14, 18.339], [9.965, 10.457, 15.904], [0.927, 5.521, 13.823], [9.731, 3.586, 13.981], [6.959, 0.571, 14.943], [7.539, 2.635, 14.135], [4.912, 4.866, 14.446], [7.854, 0.595, 16.981]]}, "run_times": ["melt and quench of 2 cells with the learned potential PET-MAD, 64 runs (167 atoms): 2,457 to 5,868 s each on 4 vCPUs (AMD EPYC, Intel Xeon).", "r²SCAN relaxation, 128 runs (167 atoms): 83 to 925 s each on 16 vCPUs (AMD EPYC, Intel Xeon).", "HSE06 single point, 4 runs (167 atoms): 431 to 597 s each on 16 vCPUs (AMD EPYC)."]}